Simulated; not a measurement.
{"material": "amorphous Al₇₂Sr₂₈ oxide", "nominal_atomic_percent": {"Al": 30.51, "O": 57.63, "Sr": 11.86}, "how_its_cells_were_made": "The learned potential PET-MAD-S 1.6 cooled 6 melts of about 98 atoms (starting temperature 3400 to 4000 K) at 74 to 89 K/ps, with its pressure corrected to DFT's, to 45% of their starting temperature, and then to 300 K in a few ps. VASP, in r²SCAN+rVV10 without spin, then relaxed each glass's atoms and volume at 0 K. Springs kept the hot anions from pairing. So fast a quench leaves more disorder than a real glass has, and the composition may really crystallise or unmix.", "cell": "Number 5 of 6. One cell's values scatter about the glass's.", "atoms_in_the_cell": {"Al": 30, "O": 57, "Sr": 12}, "structure": {"method": "A learned potential's quench, last relaxed in r²SCAN+rVV10 by our DFT code.", "cubic_cell_side_angstrom": 10.898, "positions_angstrom": {"Al": [[7.52, 5.78, 5.69], [3.06, 8.43, 5.12], [5.97, 4.7, 1.55], [3.75, 2.8, 4.83], [7.23, 6.49, 3.09], [2.57, 9.28, 10.3], [10.39, 7.84, 9.45], [0.44, 7.15, 4.28], [7.32, 0.83, 6.96], [5.23, 5.08, 9.26], [5.15, 0.19, 5.57], [5.46, 1.17, 1.48], [0.49, 4.75, 5.84], [8.97, 5.09, 8.42], [5.4, 0.15, 8.99], [10.8, 10.44, 0.46], [1.01, 9.23, 7.62], [1.43, 9.29, 2.64], [2.24, 1.12, 2.6], [5.44, 7.88, 9.7], [4.97, 5.83, 4.61], [5.73, 3.43, 6.9], [2.12, 0.62, 8.9], [2.32, 4.24, 3.24], [10.05, 1.78, 1.61], [2.79, 3.56, 7.86], [9.77, 7.78, 1.77], [7.91, 6.38, 0.08], [9.01, 3.0, 6.75], [9.73, 7.78, 6.29]], "O": [[6.45, 7.01, 4.64], [5.35, 6.63, 8.46], [3.89, 6.92, 5.47], [6.91, 10.64, 5.58], [1.95, 8.47, 6.44], [3.78, 7.95, 10.23], [8.01, 5.16, 4.08], [2.23, 2.49, 3.86], [6.72, 0.27, 2.25], [3.92, 3.07, 6.58], [5.58, 1.0, 10.6], [9.86, 9.35, 10.25], [7.76, 5.25, 9.66], [7.6, 5.41, 1.54], [1.98, 7.97, 3.73], [8.14, 7.91, 2.45], [5.94, 9.37, 8.98], [2.16, 2.35, 8.98], [1.18, 5.1, 4.22], [5.88, 4.88, 5.88], [3.54, 10.57, 9.27], [9.59, 7.01, 0.18], [10.77, 6.4, 5.84], [10.35, 3.37, 5.6], [9.46, 1.62, 3.26], [9.13, 1.16, 6.59], [9.41, 0.69, 0.4], [5.42, 5.88, 2.76], [7.43, 0.64, 8.73], [10.24, 8.61, 4.79], [3.74, 1.25, 1.77], [7.15, 2.53, 6.36], [8.42, 4.73, 6.81], [3.46, 4.67, 9.03], [10.64, 9.37, 1.95], [1.82, 10.67, 3.62], [2.27, 9.03, 1.14], [1.23, 10.75, 10.21], [4.94, 1.6, 4.56], [9.5, 3.3, 8.54], [1.16, 0.08, 7.51], [10.71, 6.71, 2.71], [10.22, 8.73, 7.7], [4.26, 9.66, 5.26], [1.58, 4.53, 7.14], [5.84, 3.57, 8.62], [8.13, 7.24, 6.56], [9.84, 3.35, 0.89], [5.98, 2.95, 1.67], [1.35, 8.33, 9.19], [2.27, 4.48, 1.53], [6.68, 7.61, 10.88], [10.32, 6.15, 8.79], [0.81, 1.16, 1.56], [5.09, 5.07, 0.12], [3.88, 4.39, 4.1], [5.31, 0.71, 7.28]], "Sr": [[9.93, 4.46, 2.99], [2.82, 6.68, 7.83], [9.84, 0.47, 8.74], [7.63, 2.71, 10.25], [0.42, 4.23, 10.18], [7.49, 9.95, 0.1], [7.2, 2.36, 3.82], [3.66, 2.99, 0.04], [3.42, 6.77, 1.39], [6.01, 8.35, 6.63], [8.35, 9.99, 3.71], [0.21, 1.03, 5.13]]}}, "density": {"method": "The volume that VASP's r²SCAN+rVV10 gave after the learned potential's quench.", "known_error": "It was 4% from the measured density (root mean square) in 45 oxide glasses and dense films.", "g_per_cm3": 3.56}, "thermal_conductivity": {"method": "Calculated by the harmonic theory of Allen and Feldman, in r²SCAN+rVV10 without spin, by our plane-wave PAW DFT code. That relaxed the cell's atoms again at its volume, to 0.003 eV/Å, and found its force constants by perturbation theory, at 500 eV and Γ. They were interpolated to 4×4×4 wavevectors, with the long-ranged forces of the Born charges. A mode's diffusivity sums its couplings to the others by the heat flux, and we gave that sum's delta function a Gaussian's standard deviation of 1.3 meV, which is four spacings of the lower half of the modes. The modes have Bose–Einstein statistics, and the structure is frozen at every temperature. Anharmonicity, the long free paths of sound waves, any electrons' heat and a film's interfaces are left out.", "known_error": "It usually reads low, and it failed its check on films. For about 55 bulk oxide glasses at room temperature, it gave a median 0.8 of the measured value, and 0.65 to 1.1 for eight in ten. About a quarter of those were measured as diffusivities, which we multiplied by our own heat capacities. For 19 oxide and nitride films the median was 0.8 too, but that range was 0.5 to 1.6, and it predicted the changes between one laboratory's films no better than assuming none. In–Zn and In–Ga–Zn oxides read 0.45 to 0.75, and no oxide of Hf or Zr could be checked. Other temperatures are nearly unchecked, and the cold values can be much lower still, as Si₃N₄'s was at 100 K.", "at_300_k_w_per_m_k": 0.935, "along_x_y_and_z_at_300_k_w_per_m_k": [0.886, 0.975, 0.943], "by_temperature_w_per_m_k": {"100 K": 0.415, "150 K": 0.611, "200 K": 0.755, "250 K": 0.859, "300 K": 0.935, "400 K": 1.03, "500 K": 1.09, "600 K": 1.12}}, "dielectric_response": {"method": "Perturbation theory in r²SCAN+rVV10 by our DFT code, on a shifted 2×2×2 mesh, with the ions' part from the harmonic modes at Γ. One soft mode can dominate that part in a cell.", "known_error": "These weren't themselves checked against measurements. In 356 oxide cells both constants were a median 2% above those of a method in VASP, whose static constant erred by about 25% against measured oxides. That one was 1.6 to 1.8 times too high for five of nine films with much La or Zr, and only 0.4 to 0.6 of the four highest measured constants, those of Nb₂O₅, SrTa₂O₆, LaLuO₃ and a bismuth borate.", "electronic_dielectric_constant": 2.84, "static_dielectric_constant": 9.33, "mean_born_charges_e": {"Al": 2.6, "O": -1.88, "Sr": 2.42}}, "run_times": ["r²SCAN+rVV10 relaxation, perturbation theory with a field and Allen–Feldman sums in our DFT code (99 atoms): 432 s on 16 vCPUs (AMD EPYC)."]}